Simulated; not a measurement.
{"formula": "Cs2NaNiF6", "space_group": "C2/m", "property": "band gap", "method": {"name": "HSE06, without phonons or spin–orbit coupling", "program": "dft", "known_error": "In our tests on 44 magnetic insulators of 3d metals, HSE06 missed the measured gap, mostly an edge of absorption, by 0.7 eV on average, and was usually too wide."}, "notes": ["Excitations within a partly filled d shell can absorb light far below this gap.", "Coordinates of k are in the reciprocal axes of the conventional cell.", "The remaining notes are on the crystal's structure and ground state.", "r²SCAN+U can choose the wrong magnetic order, or give one to a crystal that really has none.", "With a U, an order of the d orbitals can distort a crystal far more than it really does."], "caution": "The crystal's structure or ground state is in some doubt; see the notes after the results.", "structure": {"cell": {"a": 10.641, "b": 6.251, "c": 10.625, "beta": 109.97}, "sites": [["Cs", "4i", 0.1226, 0, 0.3836], ["Cs", "4i", 0.2855, 0, 0.8485], ["Na", "4i", 0.3997, 0, 0.2111], ["Ni", "2a", 0, 0, 0], ["Ni", "2d", 0, 0.5, 0.5], ["F", "4i", 0.1723, 0, 0.1063], ["F", "4i", 0.4009, 0, 0.6067], ["F", "8j", 0.0412, 0.2219, 0.8925], ["F", "8j", 0.113, 0.2877, 0.6165]], "relaxed_in": "r²SCAN+U (U = 2.4 eV on Ni)", "starting_structure": "a calculated one from the Open Quantum Materials Database"}, "values": {"band_gap_eV": 2.86, "gap_type": "direct", "valence_top_at": "zone-boundary point k = (1, 0, 0)", "conduction_bottom_at": "zone-boundary point k = (1, 0, 0)", "least_direct_gap_eV": 2.86, "sizes_of_the_largest_moments_within_atomic_spheres_μB": {"Ni": 0.84}}, "ground_state": {"method": "r²SCAN+U", "program": "dft", "energy_above_hull_meV_per_atom": 0, "band_gap_eV": 1.03, "magnetic_order": "ferromagnetic", "kind_of_order_is_decided_in_this_method": false}, "notes_on_the_results": {"notes": ["Both edges belong to the majority spin.", "The valence bands are as high at Γ, to within 0.01 eV.", "The remaining notes are on the crystal's structure and ground state.", "The crystal's relaxation began in space group R-3m with 20 atoms in the primitive cell, and didn't keep that symmetry.", "The magnetic order is undecided, since the lowest states are too close to rank with confidence.", "The gap depends on the order: in r²SCAN+U and on the same k-points, another state, with opposed spins and no net moment, has a gap that is 0.07 eV wider."]}, "run_times": {"this_property": ["HSE06 single point with band energies (20 atoms, 24 k-points, bands at 2 k-points, spin-polarised): 73 s on 16 vCPUs (AMD EPYC)."]}}